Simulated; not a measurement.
{"formula": "Sc4SnN3", "space_group": "P6_3/mmc", "property": "relaxed structure and formation energy", "method": {"name": "r²SCAN", "program": "dft", "known_error": "On compounds other than oxides and halides in our tests, it missed measured formation enthalpies by 0.06 eV per atom and volumes by 1.6% on average. Its competing phases and elements may have used any of our builds. Put on one zero, their energies agreed within 0.13 meV per atom in nine of ten, but about one magnetic run in fifty ended in another state."}, "notes": ["A learned potential took the relaxation's first steps, and DFT finished it. No distortion of lower symmetry was looked for, except any that an order of spins or orbitals brings, so the crystal may be unstable against one.", "The values with spin–orbit coupling rest on a further run, with no atom moved. All the others leave it out.", "The hull is built from a list of measured and predicted phases of these elements, in the same method. Most of those were relaxed by a learned potential and then loosely by DFT, which in a few left the potential's cell as it was.", "In our tests the cohesive energies of 22 transition metals missed by 0.4 eV per atom on average, and a compound carries its elements' errors in proportion.", "The states at the Fermi level are averaged over about 0.1 eV.", "A label such as Sc1 counts that element's sites, in the structure's order.", "The formation energy is relative to hcp Sc (ferromagnetic in r²SCAN, unlike the real metal; the moments lower that metal by about 40 meV per Sc atom), grey Sn and N₂ molecules.", "Our list of phases has no other structure of this formula, so none was compared."], "values": {"formation_energy_eV_per_atom": -1.805, "energy_above_hull_meV_per_atom": 4, "cohesive_energy_eV_per_atom": 6.02, "band_gap_eV": 0.0, "states_at_fermi_level_per_eV_per_atom": 0.17, "unenhanced_sommerfeld_coefficient_mJ_per_K2_per_mol_of_atoms": 0.4, "density_g_per_cm3": 5.02, "volume_Å3_per_atom": 14.07, "magnetic_order": "none", "formation_energy_with_spin_orbit_eV_per_atom": -1.805, "band_gap_with_spin_orbit_eV": 0.0, "states_at_fermi_level_with_spin_orbit_per_eV_per_atom": 0.17, "dimensions_of_bonding": 3, "is_polar": false, "nearest_neighbours_Å": {"Sc–N": 2.17, "Sc–Sn": 3.08}, "neighbours": {"Sc1": "3 N at 2.17 Å, 3 Sn at 3.08 Å and 9 Sc (3 at 3.12 and 6 at 3.24 Å)", "Sc2": "6 N (3 at 2.25 and 3 at 2.33 Å) and 12 Sc (3 at 3.11, 3 at 3.12 and 6 at 3.24 Å) [ScN₆ octahedron]", "Sn": "6 Sc at 3.08 Å and 6 Sn at 3.24 Å [anticuboctahedron]", "N1": "6 Sc at 2.25 Å", "N2": "6 Sc (3 at 2.17 and 3 at 2.33 Å)"}, "lowest_mixture_of_other_formulas": [{"formula": "ScN", "space_group": "Fm-3m", "share_of_atoms": 0.75, "formation_energy_eV_per_atom": -2.18, "structure_is_from": "the Materials Project"}, {"formula": "ScSn", "space_group": "I4_1/amd", "share_of_atoms": 0.25, "formation_energy_eV_per_atom": -0.695, "structure_is_by_analogy": true}], "energy_above_that_mixture_meV_per_atom": 4}, "structure": {"cell": {"a": 3.241, "c": 24.748}, "sites": [["Sc", "4e", 0, 0, 0.1511], ["Sc", "4f", "1/3", "2/3", 0.0503], ["Sn", "2c", "1/3", "2/3", 0.25], ["N", "2a", 0, 0, 0], ["N", "4f", "1/3", "2/3", 0.6067]], "relaxed_in": "r²SCAN", "before_relaxation": {"source": "a guess, made by putting other elements into a known structure and scaling its cell", "space_group": "P6_3/mmc", "cell": {"a": 3.257, "c": 24.304}, "sites": [["Sc", "4e", 0, 0, 0.1581], ["Sc", "4f", "1/3", "2/3", 0.0527], ["Sn", "2c", "1/3", "2/3", 0.25], ["N", "2a", 0, 0, 0], ["N", "4f", "1/3", "2/3", 0.6106]]}}, "notes_on_the_results": {"notes": ["Through its 3 N, Sc1 shares edges with 3 Sc, and corners with 9 Sc (Sc–N–Sc 97 to 174°). Through its 6 N, Sc2 shares edges with 12 Sc, and corners with 6 Sc (Sc–N–Sc 174 to 180°). That count leaves out Sn.", "No lower state came from starting with parallel spins."]}, "run_times": {"relaxation_and_ground_state": ["The learned potential PET-MAD, first guess at the structure, which DFT may not use (16 atoms): 11 s on 4 vCPUs (AMD EPYC).", "r²SCAN single point, 5 runs (16 atoms): from 11 s (242 k-points, light settings) to 22 s (450 k-points) on 4 vCPUs (AMD EPYC), summing to 85 s.", "r²SCAN relaxation (16 atoms, 288 k-points, 5 steps): 12 s on 16 vCPUs (AMD EPYC).", "r²SCAN single point with band energies (16 atoms, 288 k-points, bands at 106 k-points): 12 s on 16 vCPUs (AMD EPYC).", "r²SCAN single point with density of states (16 atoms, 162 k-points, 1,296-point k-mesh for the density of states): 8 s on 16 vCPUs (AMD EPYC).", "r²SCAN+SOC single point with density of states (16 atoms, 162 k-points, 1,296-point k-mesh for the density of states): 36 s on 16 vCPUs (AMD EPYC).", "Together these used 25 vCPU-minutes."]}}